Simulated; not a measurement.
{"formula": "FeGa3", "space_group": "P4_2/mnm", "property": "thermal expansion", "method": {"name": "the quasi-harmonic approximation to first order (Grüneisen's relation), by finite displacements in r²SCAN", "program": "The DFT code for the forces and stresses, with our own scripts for the phonons and their sums", "known_error": "In our test of r²SCAN on 31 insulators without moments, mostly simple and all bonded in three dimensions, the mean coefficient near 300 K was typically 9% from the measured one, and nine in ten were within 20%, while the seven whose axes were compared, all uniaxial, were typically 1 × 10⁻⁶/K off along an axis and 4 at worst, which a crystal that expands more may exceed."}, "notes": ["The phonons are frozen waves at 2 special wavevectors, in supercells of up to 32 atoms, with the crystal pulled and pushed by up to 0.8%.", "The modes and the stiffness are kept as at 0 K, so above 300 K a real crystal's coefficient usually rises further than these do.", "The full quasi-harmonic approximation, which lets the crystal soften as it swells and here, as a simplification, takes each frequency as a straight line in the strain, tends to overshoot in insulators.", "The listed modes are at the volume of 0 K, and their Grüneisen parameters are for pressure from all sides. A single mode's is less sure than a group's, above all at a low frequency.", "Left out are defects, melting and other changes of phase, and any anharmonicity beyond the modes' shift with strain.", "A mean coefficient is over the directions, and at one temperature unless a range is named. The bulk moduli are Reuss's bound. Those at 0 and 300 K are the static lattice's at those temperatures' volumes, so they have only the softening that comes from swelling. The modes are grouped by frequency, and their Grüneisen parameters are weighted by heat capacity. Those, the thermal pressures and any compliances are at the volume of 0 K with zero-point motion, and the mean coefficient is the thermal pressure over three times the modulus there.", "The remaining notes are on the crystal's structure and ground state.", "In an intermetallic compound, boride, carbide or silicide of a transition metal, the gap in r²SCAN can be too wide as well as too narrow."], "structure": {"cell": {"a": 6.185, "c": 6.495}, "sites": [["Fe", "4f", 0.157, 0.157, 0], ["Ga", "4c", 0, 0.5, 0], ["Ga", "8j", 0.3447, 0.3447, 0.2637]], "relaxed_in": "r²SCAN", "starting_structure": "a measured one from the Crystallography Open Database"}, "values": {"mean_linear_expansion_at_300_K_1e-6_per_K": 8.8, "expansion_by_axis_at_300_K_1e-6_per_K": {"a": 9.5, "b": 9.5, "c": 7.3}, "thermal_pressure_by_axis_at_300_K_MPa_per_K": {"a": 3.3, "b": 3.3, "c": 2.7}, "compliances_at_0_K_per_TPa": {"S11 + S12": 4.91, "S13": -2.49, "S33": 8.84}, "mean_linear_expansion_by_temperature_1e-6_per_K": {"100 K": 4.9, "200 K": 7.9, "300 K": 8.8, "400 K": 9.1, "500 K": 9.3, "700 K": 9.5, "1000 K": 9.6, "1300 K": 9.6}, "mean_linear_expansion_from_300_to_1000_K_1e-6_per_K": 9.4, "fully_quasi_harmonic_expansion_at_300_K_1e-6_per_K": 9.1, "mean_gruneisen_parameter_at_300_K": 1.23, "mean_frequency_by_third_of_the_modes_cm-1": {"lowest": 98, "middle": 173, "highest": 288}, "gruneisen_parameter_by_third_of_the_modes": {"lowest": 0.7, "middle": 1.3, "highest": 1.7}, "part_of_mean_expansion_by_third_of_the_modes_1e-6_per_K": {"lowest": 1.9, "middle": 3.2, "highest": 3.7}, "thermal_pressure_at_300_K_MPa_per_K": 3.0, "zero_point_swelling_percent_of_volume": 0.44, "volume_at_300_K_Å3_per_atom": 15.68, "density_at_300_K_g_per_cm3": 7.02, "static_bulk_modulus_GPa": 117, "bulk_modulus_at_0_K_GPa": 115, "bulk_modulus_at_300_K_GPa": 113, "heat_capacity_at_constant_pressure_at_300_K_J_per_K_mol_atoms": 23.3, "specific_heat_at_300_K_J_per_g_K": 0.352, "calculated_wavevectors": [{"at": "X", "percent_of_zone": 50.0, "modes_as_cm-1_and_gruneisen_parameter": [[72, 0.6], [72, 0.6], [76, 0.3], [76, 0.3], [82, 0.2], [82, 0.2], [90, 0.4], [90, 0.4], [101, 0.9], [101, 0.9], [113, 1.2], [113, 1.2], [114, 0.9], [114, 0.9], [131, 1.1], [131, 1.1], [131, 1.7], [131, 1.7], [152, 1.8], [152, 1.8], [169, 0.9], [169, 0.9], [171, 0.96], [171, 0.96], [180, 1.65], [180, 1.65], [185, 1.3], [185, 1.3], [196, 1.29], [196, 1.29], [201, 1.7], [201, 1.7], [216, 1.34], [216, 1.34], [231, 1.55], [231, 1.55], [269, 1.91], [269, 1.91], [297, 1.8], [297, 1.8], [298, 1.92], [298, 1.92], [313, 1.7], [313, 1.7], [328, 1.52], [328, 1.52], [358, 1.54], [358, 1.54]]}, {"at": "R", "percent_of_zone": 50.0, "modes_as_cm-1_and_gruneisen_parameter": [[63, 0.1], [63, 0.1], [76, -0.3], [76, -0.3], [85, 0.9], [85, 0.9], [90, 0.8], [90, 0.8], [111, 0.9], [111, 0.9], [118, 1.1], [118, 1.1], [124, 0.9], [124, 0.9], [135, 0.8], [135, 0.8], [138, 1.4], [138, 1.4], [151, 1.0], [151, 1.0], [156, 1.7], [156, 1.7], [168, 1.3], [168, 1.3], [171, 1.67], [171, 1.67], [179, 1.12], [179, 1.12], [205, 1.42], [205, 1.42], [205, 1.47], [205, 1.47], [213, 1.55], [213, 1.55], [219, 1.7], [219, 1.7], [279, 1.91], [279, 1.91], [282, 1.88], [282, 1.88], [306, 1.73], [306, 1.73], [318, 1.69], [318, 1.69], [332, 1.51], [332, 1.51], [346, 1.6], [346, 1.6]]}]}, "measured": ["Measured: volume 16.07 Å³/atom (diffraction).", "Measured: volume 16.12 Å³/atom (diffraction)."], "ground_state": {"method": "r²SCAN", "program": "dft", "energy_above_hull_meV_per_atom": 0, "magnetic_order": "none"}, "notes_on_the_results": {"notes": ["As a check, a set that samples the zone more coarsely (one special wavevector, in a supercell of 32 atoms) gives a mean coefficient of 8.9 × 10⁻⁶/K and a mean Grüneisen parameter of 1.24, both at 300 K. Along an axis the two sets' coefficients differ by up to 0.9 × 10⁻⁶/K. Both sets were chosen by the learned potentials PET-OMAD and PET-MAD, which give 10.8 and 8.4 × 10⁻⁶/K for the mean coefficient at 300 K, on structures that the potentials relaxed and DFT didn't.", "In the coarser set of wavevectors, the Grüneisen parameters of the groups of modes differ by up to 0.02, and their mean frequencies by up to 1%.", "Modes with a negative Grüneisen parameter cancel under 1% of what the rest adds to the mean coefficient. In the coarser set that share is 0%.", "In DFT the crystal has no imaginary mode at the wavevectors that were calculated for these numbers, near the volume that zero-point motion gives it. It is stable throughout the zone in the learned potentials PET-OMAD, PET-MAD and PET-OMat, on structures that the potentials relaxed and DFT didn't.", "A separate calculation of its harmonic spectrum, by frozen waves, found no imaginary mode at its own wavevectors."]}, "run_times": {"this_property": ["The learned potential PET-OMAD, relaxation, and quasi-harmonic phonons in supercells (16-atom unit cell): 3.2 min on 4 vCPUs (AMD EPYC).", "The learned potential PET-MAD, relaxation, and quasi-harmonic phonons in supercells (16-atom unit cell): 3.7 min on 4 vCPUs (AMD EPYC).", "The learned potential PET-OMat, relaxation, and quasi-harmonic phonons in supercells (16-atom unit cell): 1.9 min on 4 vCPUs (AMD EPYC).", "r²SCAN single point, 16 runs (16 atoms, 200 k-points): 20 to 27 s each on 4 vCPUs (AMD EPYC), summing to 6.1 min.", "r²SCAN single point, 72 runs (32 atoms): from 47 s (112 k-points) to 98 s (120 k-points) on 16 vCPUs (AMD EPYC), summing to 84 min.", "Together these used 23 vCPU-hours."]}}